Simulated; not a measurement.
{"material": "amorphous Y₀.₈Si₀.₂O₁.₆ on monolayer MoSe₂", "family": "amorphous insulators on monolayer channels", "design": {"channel": "MoSe2", "host": "Y", "guest": "Si", "share": 0.2, "nitrogen": 0}, "what": "one periodic stack of amorphous Y₀.₈Si₀.₂O₁.₆ and monolayer MoSe₂, with two interfaces", "formula": "Mo12Y36H8O76Se24Si9", "method": "A stack is periodic, with one perfect trigonal prismatic sheet of 12 formula units between the two faces of a film of the insulator. The film was melted and quenched alone by the learned potential PET-MAD, with every mass set to 25 u, and four hydrogens on each face, which extra anions balance (two H₂O in an oxide). Restraints kept it within 21 Å, the anions apart, and each hydrogen on an anion near its face. That potential, with D3's dispersion, laid the sheet on the film and set the stack's height. Then r²SCAN+rVV10 relaxed its atoms for up to about eight steps at Γ, and r²SCAN at one other k-point lined up the sheet and the film's middle by the potentials at their atoms. The insulator's edges are medians over 6 cells of the glass alone, which PET-MAD quenched and r²SCAN relaxed. They are from PBE0 with 1/ε∞ of exact exchange, in one snapshot of PET-MAD's zero-point and 300 K vibrations. The sheet is cut from the 2H crystal, as r²SCAN+rVV10 relaxes that. Its edges are the free sheet's in HSE06, each moved as spin–orbit coupling moves r²SCAN's. The code is our DFT code, but for the crystal, the spin–orbit shifts and the glass's ε∞, which are VASP's.", "check_against_measurements": {"summary": "This method failed its check, against 20 barriers for holes by photoemission on MoS₂ and WS₂ of one or more layers. A change of insulator was 1.31 eV off (root mean square), where 0.5 was allowed and predicting no change gives 1.28. The values were 1.0 eV off, and the worst, one each of TiO₂ and ZnO, 2.5 eV. Three changes of channel on silica were 0.95 eV off, against 0.57. Six conduction edges by internal photoemission were from 0.4 eV too low to 1.4 eV too high. These figures are from before hydrogen was tethered to the anions in the melt. The channel's gap, which the barrier for electrons subtracts, is unchecked, as are the density, the permittivity and the bonds.", "properties": {}}, "caveats": ["The barriers rest on the dipoles of the film's faces, which the potential and the assumed amount of hydrogen set, and the standard errors leave that out. The potential feels no long-range field, and nothing keeps a film unpolarised. So a stack's barriers are for the film's middle, between faces whose own can differ by 2 eV. An insulator that is grown on a sheet may meet it quite differently, and its screening of the sheet's gap isn't included.", "A stack has a gap if r²SCAN gives it over 0.3 eV at its one k-point. The others are averaged in, and the mean is unsound if they are the majority.", "By our own rule, a cell is partly crystallised if its cations' strongest Bragg peak is over half a perfect crystal's. Glassy ones have 0.15 to 0.4 of it, and some lie between.", "The hybrid's gaps of these glasses can miss those of real films by about 2 eV either way. Silica's is 9.9 eV against a measured 8.9 (Afanas'ev and Stesmans, 2000).", "The quick quench leaves defects in some films, such as molecules of water, or silicon with under four anions."], "this_stack": {"electron_barrier_ev": 3.125, "hole_barrier_ev": 1.346, "r2scan_gap_at_one_k_point_ev": 1.746}, "mean_of_all_stacks": {"electron_barrier_ev": 2.972, "hole_barrier_ev": 1.5, "percent_with_a_gap": 100.0}, "partly_crystallised": false, "strongest_bragg_peak_of_the_cations": 0.238, "closest_pair_across_without_hydrogen": {"atoms": "Se–O", "angstrom": 2.98}, "hydrogens_on_no_anion": 0, "oxygens_with_two_or_more_hydrogens": 0, "silicons_with_under_four_anions": 0, "quench_ps": 14.1, "structure_from_learned_potential": {"lattice_angstrom": [[11.46, 0.0, 0.0], [-5.73, 9.924, 0.0], [0.0, 0.0, 24.841]], "sites_fractional": [["Mo", 0.1537, 0.7001, 0.0666], ["Se", 0.8191, 0.3674, 0.0016], ["Se", 0.8203, 0.3673, 0.1349], ["Mo", 0.3216, 0.0368, 0.0671], ["Se", 0.985, 0.6995, 0.0015], ["Se", 0.9893, 0.7008, 0.1344], ["Mo", 0.1544, 0.2026, 0.0685], ["Se", 0.8203, 0.8671, 0.0016], ["Se", 0.8189, 0.8652, 0.1343], ["Mo", 0.3211, 0.5347, 0.0677], ["Se", 0.9873, 0.2009, 0.0014], ["Se", 0.9871, 0.2038, 0.1342], ["Mo", 0.4905, 0.8674, 0.0671], ["Se", 0.1543, 0.5335, 0.0005], ["Se", 0.154, 0.5359, 0.1339], ["Mo", 0.4856, 0.367, 0.0691], ["Se", 0.1529, 0.0362, 0.0018], ["Se", 0.1548, 0.0345, 0.1341], ["Mo", 0.6523, 0.7001, 0.068], ["Se", 0.3204, 0.3672, 0.0015], ["Se", 0.3199, 0.3688, 0.1355], ["Mo", 0.8208, 0.0339, 0.0685], ["Se", 0.4877, 0.7001, 0.0005], ["Se", 0.4864, 0.7007, 0.1345], ["Mo", 0.6536, 0.2003, 0.068], ["Se", 0.3237, 0.8694, 0.0007], ["Se", 0.3219, 0.8687, 0.1316], ["Mo", 0.8198, 0.5337, 0.0686], ["Se", 0.488, 0.2035, 0.0017], ["Se", 0.4869, 0.1999, 0.1349], ["Mo", 0.9869, 0.8671, 0.0682], ["Se", 0.6511, 0.5327, 0.0028], ["Se", 0.6535, 0.5343, 0.1352], ["Mo", 0.9872, 0.3689, 0.0674], ["Se", 0.6572, 0.0352, 0.0013], ["Se", 0.6537, 0.0335, 0.1346], ["Y", 0.8421, 0.3772, 0.4128], ["Y", 0.6, 0.2955, 0.7418], ["O", 0.6037, 0.352, 0.4143], ["Y", 0.1993, 0.9774, 0.5239], ["Y", 0.9178, 0.9308, 0.4213], ["Y", 0.4585, 0.1076, 0.4007], ["O", 0.5079, 0.9203, 0.5417], ["O", 0.7275, 0.9358, 0.4379], ["O", 0.3619, 0.5155, 0.7258], ["O", 0.4607, 0.5858, 0.8497], ["O", 0.7048, 0.068, 0.8269], ["Y", 0.9605, 0.4251, 0.6917], ["O", 0.6244, 0.8449, 0.3095], ["O", 0.5573, 0.6587, 0.6559], ["O", 0.1238, 0.0709, 0.406], ["Y", 0.606, 0.9644, 0.7541], ["Y", 0.9254, 0.4774, 0.8405], ["O", 0.2652, 0.759, 0.2543], ["Y", 0.3106, 0.4995, 0.6309], ["Y", 0.509, 0.0236, 0.6235], ["O", 0.1263, 0.7061, 0.5269], ["O", 0.8297, 0.3181, 0.5026], ["O", 0.1116, 0.5128, 0.6259], ["O", 0.0751, 0.8632, 0.7575], ["O", 0.8939, 0.6141, 0.7907], ["Y", 0.184, 0.7291, 0.6223], ["Si", 0.8342, 0.0798, 0.6736], ["O", 0.5298, 0.0893, 0.7176], ["O", 0.4908, 0.018, 0.3249], ["Si", 0.6422, 0.4538, 0.4659], ["Y", 0.2977, 0.2822, 0.7393], ["Y", 0.6958, 0.5489, 0.6564], ["O", 0.6577, 0.5403, 0.3168], ["Y", 0.6032, 0.5259, 0.8295], ["O", 0.9084, 0.7083, 0.2793], ["O", 0.4699, 0.3416, 0.7928], ["Y", 0.9149, 0.6941, 0.5364], ["O", 0.1589, 0.5912, 0.8605], ["Si", 0.9708, 0.7014, 0.7395], ["O", 0.2669, 0.3383, 0.4177], ["O", 0.9948, 0.3865, 0.7756], ["O", 0.9109, 0.0034, 0.6475], ["O", 0.5725, 0.1306, 0.8966], ["O", 0.1984, 0.6715, 0.357], ["O", 0.5336, 0.7539, 0.7537], ["O", 0.3628, 0.0584, 0.5848], ["O", 0.6752, 0.9785, 0.658], ["Si", 0.8161, 0.6255, 0.3318], ["Y", 0.7153, 0.8414, 0.5957], ["Si", 0.7361, 0.3412, 0.5481], ["Y", 0.3176, 0.3775, 0.5044], ["O", 0.9086, 0.2286, 0.6485], ["Y", 0.977, 0.2159, 0.2895], ["O", 0.3554, 0.6695, 0.4854], ["O", 0.3484, 0.8586, 0.6711], ["O", 0.077, 0.4428, 0.2892], ["O", 0.1991, 0.2777, 0.652], ["Y", 0.4108, 0.7756, 0.3208], ["O", 0.4067, 0.5896, 0.365], ["O", 0.9488, 0.0341, 0.2379], ["O", 0.9362, 0.0157, 0.8643], ["Y", 0.3421, 0.6366, 0.8058], ["O", 0.7751, 0.4262, 0.6941], ["O", 0.989, 0.8757, 0.4928], ["Y", 0.5451, 0.7309, 0.4327], ["Y", 0.045, 0.9332, 0.6716], ["Y", 0.3772, 0.9681, 0.873], ["O", 0.8876, 0.0194, 0.3421], ["O", 0.848, 0.479, 0.5774], ["O", 0.7102, 0.3036, 0.8159], ["Y", 0.2388, 0.7463, 0.4409], ["Si", 0.4447, 0.7562, 0.5376], ["Y", 0.1025, 0.9947, 0.8292], ["O", 0.6133, 0.3623, 0.5217], ["O", 0.1719, 0.2666, 0.3263], ["O", 0.3123, 0.055, 0.8153], ["O", 0.417, 0.4326, 0.5793], ["Y", 0.3562, 0.231, 0.6165], ["Si", 0.2185, 0.2073, 0.376], ["O", 0.8844, 0.5384, 0.3519], ["O", 0.6608, 0.15, 0.4235], ["Y", 0.4835, 0.4421, 0.3658], ["O", 0.0713, 0.6607, 0.7078], ["O", 0.6308, 0.5892, 0.7435], ["O", 0.8824, 0.7253, 0.6944], ["O", 0.082, 0.8508, 0.6017], ["O", 0.7599, 0.1496, 0.2769], ["O", 0.8351, 0.0758, 0.7382], ["Si", 0.5265, 0.6316, 0.7197], ["O", 0.3967, 0.86, 0.8043], ["O", 0.4572, 0.8508, 0.4033], ["O", 0.8269, 0.7503, 0.3697], ["O", 0.3578, 0.6932, 0.5907], ["O", 0.84, 0.0407, 0.5481], ["O", 0.8605, 0.2748, 0.8822], ["Y", 0.0369, 0.186, 0.5843], ["Y", 0.3084, 0.9486, 0.74], ["O", 0.2074, 0.1709, 0.5424], ["O", 0.9226, 0.2701, 0.3708], ["Y", 0.7027, 0.0723, 0.5004], ["O", 0.6655, 0.1989, 0.5781], ["O", 0.1486, 0.3766, 0.5415], ["Y", 0.8122, 0.8551, 0.2886], ["O", 0.7754, 0.6977, 0.5909], ["O", 0.1232, 0.1768, 0.791], ["Y", 0.0609, 0.6193, 0.2897], ["O", 0.4998, 0.3517, 0.6777], ["O", 0.5796, 0.7463, 0.5272], ["O", 0.7694, 0.5283, 0.8848], ["O", 0.8015, 0.5571, 0.4669], ["O", 0.3622, 0.2164, 0.3593], ["O", 0.5406, 0.5153, 0.456], ["O", 0.2544, 0.0866, 0.695], ["O", 0.0687, 0.5033, 0.4424], ["Y", 0.707, 0.0399, 0.3602], ["Y", 0.9408, 0.1871, 0.8123], ["Y", 0.1614, 0.4505, 0.3722], ["O", 0.157, 0.8885, 0.893], ["Y", 0.0435, 0.484, 0.5304], ["O", 0.3033, 0.9625, 0.4526], ["Si", 0.7043, 0.1927, 0.8592], ["H", 0.7095, 0.0961, 0.2465], ["H", 0.0113, 0.0354, 0.2118], ["H", 0.5064, 0.0692, 0.2923], ["H", 0.2885, 0.7953, 0.2184], ["H", 0.8629, 0.9692, 0.8905], ["H", 0.1778, 0.5894, 0.8983], ["H", 0.7437, 0.4975, 0.9212], ["H", 0.098, 0.8227, 0.9187]]}, "structure_after_r2scan": {"lattice_angstrom": [[11.46, 0.0, 0.0], [-5.73, 9.924, 0.0], [0.0, 0.0, 24.841]], "sites_fractional": [["Mo", 0.16, 0.7216, 0.068], ["Se", 0.8258, 0.3879, 0.0021], ["Se", 0.8263, 0.3882, 0.1363], ["Mo", 0.3277, 0.0576, 0.0681], ["Se", 0.991, 0.7199, 0.0023], ["Se", 0.9946, 0.7211, 0.1358], ["Mo", 0.1596, 0.223, 0.0699], ["Se", 0.8265, 0.8884, 0.0025], ["Se", 0.825, 0.8852, 0.1358], ["Mo", 0.3268, 0.5557, 0.0691], ["Se", 0.9933, 0.2215, 0.0024], ["Se", 0.9935, 0.2239, 0.137], ["Mo", 0.4962, 0.8887, 0.0688], ["Se", 0.1597, 0.5538, 0.0019], ["Se", 0.1595, 0.556, 0.1356], ["Mo", 0.4929, 0.3886, 0.0697], ["Se", 0.1591, 0.0575, 0.0023], ["Se", 0.1612, 0.0553, 0.1355], ["Mo", 0.6586, 0.7205, 0.0689], ["Se", 0.3262, 0.3883, 0.0024], ["Se", 0.3268, 0.3899, 0.1366], ["Mo", 0.8282, 0.0555, 0.0701], ["Se", 0.4934, 0.7212, 0.0016], ["Se", 0.4932, 0.7217, 0.1362], ["Mo", 0.6599, 0.2214, 0.0691], ["Se", 0.3304, 0.8902, 0.0017], ["Se", 0.3279, 0.8903, 0.1336], ["Mo", 0.8257, 0.5543, 0.0693], ["Se", 0.4949, 0.2246, 0.0019], ["Se", 0.4932, 0.2215, 0.1361], ["Mo", 0.9936, 0.888, 0.0691], ["Se", 0.6587, 0.5544, 0.0025], ["Se", 0.6599, 0.5551, 0.1365], ["Mo", 0.9927, 0.3882, 0.069], ["Se", 0.664, 0.0561, 0.0026], ["Se", 0.6604, 0.055, 0.1363], ["Y", 0.841, 0.3709, 0.4126], ["Y", 0.5957, 0.2893, 0.7423], ["O", 0.6045, 0.3458, 0.4136], ["Y", 0.197, 0.9711, 0.5227], ["Y", 0.9158, 0.9243, 0.4216], ["Y", 0.4579, 0.0987, 0.3999], ["O", 0.5087, 0.9145, 0.5416], ["O", 0.7253, 0.9293, 0.437], ["O", 0.3552, 0.5106, 0.7239], ["O", 0.4499, 0.5826, 0.8479], ["O", 0.7042, 0.0517, 0.8312], ["Y", 0.9564, 0.4211, 0.6906], ["O", 0.6255, 0.8389, 0.3079], ["O", 0.5529, 0.6548, 0.6544], ["O", 0.1228, 0.0648, 0.4073], ["Y", 0.6046, 0.9618, 0.7554], ["Y", 0.9168, 0.4674, 0.8382], ["O", 0.2638, 0.7533, 0.2536], ["Y", 0.3041, 0.4911, 0.6286], ["Y", 0.5067, 0.0163, 0.6234], ["O", 0.1254, 0.7005, 0.5263], ["O", 0.8293, 0.3104, 0.5028], ["O", 0.1078, 0.5089, 0.6258], ["O", 0.074, 0.8602, 0.7585], ["O", 0.8895, 0.6128, 0.7926], ["Y", 0.1824, 0.7248, 0.6215], ["Si", 0.8325, 0.0758, 0.6733], ["O", 0.5272, 0.0835, 0.7172], ["O", 0.4918, 0.0112, 0.3236], ["Si", 0.6427, 0.4477, 0.4652], ["Y", 0.2966, 0.2797, 0.7373], ["Y", 0.6919, 0.5458, 0.6577], ["O", 0.6576, 0.5323, 0.3161], ["Y", 0.5949, 0.5256, 0.8286], ["O", 0.9088, 0.7038, 0.2789], ["O", 0.468, 0.3399, 0.7926], ["Y", 0.9131, 0.6877, 0.5373], ["O", 0.1499, 0.5892, 0.8586], ["Si", 0.9678, 0.6984, 0.741], ["O", 0.2666, 0.3325, 0.4179], ["O", 0.9938, 0.3833, 0.7747], ["O", 0.9097, 0.9996, 0.6473], ["O", 0.5737, 0.1277, 0.8982], ["O", 0.1985, 0.6628, 0.357], ["O", 0.5244, 0.7505, 0.7515], ["O", 0.3585, 0.0489, 0.5845], ["O", 0.6737, 0.9737, 0.6578], ["Si", 0.8156, 0.6201, 0.3312], ["Y", 0.7128, 0.8361, 0.5955], ["Si", 0.7354, 0.3346, 0.5481], ["Y", 0.3183, 0.3735, 0.5046], ["O", 0.9069, 0.2245, 0.6479], ["Y", 0.9781, 0.2115, 0.2896], ["O", 0.3549, 0.6646, 0.4846], ["O", 0.3448, 0.8524, 0.6711], ["O", 0.0788, 0.4379, 0.2888], ["O", 0.197, 0.2702, 0.6508], ["Y", 0.411, 0.7669, 0.3199], ["O", 0.4078, 0.5837, 0.3649], ["O", 0.9573, 0.0319, 0.2367], ["O", 0.9376, 0.0128, 0.8643], ["Y", 0.3317, 0.6322, 0.8033], ["O", 0.772, 0.4246, 0.6962], ["O", 0.9859, 0.867, 0.4924], ["Y", 0.5441, 0.7244, 0.4325], ["Y", 0.042, 0.927, 0.6712], ["Y", 0.3781, 0.9673, 0.8721], ["O", 0.8881, 0.0142, 0.3423], ["O", 0.8473, 0.4723, 0.5776], ["O", 0.7094, 0.281, 0.8123], ["Y", 0.2378, 0.7404, 0.4404], ["Si", 0.4439, 0.7503, 0.5372], ["Y", 0.1056, 0.9965, 0.8284], ["O", 0.6132, 0.3556, 0.5208], ["O", 0.171, 0.2589, 0.3268], ["O", 0.3156, 0.0555, 0.8145], ["O", 0.4173, 0.4263, 0.5791], ["Y", 0.3548, 0.2244, 0.6158], ["Si", 0.218, 0.2006, 0.3769], ["O", 0.8847, 0.5334, 0.3517], ["O", 0.6611, 0.1439, 0.4226], ["Y", 0.4834, 0.435, 0.3653], ["O", 0.067, 0.6563, 0.709], ["O", 0.6236, 0.5871, 0.7428], ["O", 0.8792, 0.7225, 0.696], ["O", 0.0785, 0.8445, 0.6012], ["O", 0.7602, 0.1376, 0.2744], ["O", 0.8327, 0.0739, 0.7381], ["Si", 0.5191, 0.6284, 0.7179], ["O", 0.3933, 0.8571, 0.8041], ["O", 0.4566, 0.8448, 0.4019], ["O", 0.8255, 0.7445, 0.3691], ["O", 0.3546, 0.6875, 0.5898], ["O", 0.8392, 0.0348, 0.547], ["O", 0.8606, 0.2699, 0.883], ["Y", 0.0356, 0.1798, 0.5835], ["Y", 0.3058, 0.9433, 0.7393], ["O", 0.2062, 0.1657, 0.5413], ["O", 0.922, 0.2644, 0.3698], ["Y", 0.7013, 0.0662, 0.4996], ["O", 0.6626, 0.1927, 0.5784], ["O", 0.1538, 0.3765, 0.5443], ["Y", 0.8152, 0.8522, 0.2882], ["O", 0.7749, 0.6936, 0.592], ["O", 0.1238, 0.1759, 0.7904], ["Y", 0.061, 0.6134, 0.2903], ["O", 0.4955, 0.3454, 0.6781], ["O", 0.5779, 0.7386, 0.5268], ["O", 0.744, 0.4953, 0.883], ["O", 0.8023, 0.5502, 0.4666], ["O", 0.3613, 0.2091, 0.36], ["O", 0.5412, 0.5094, 0.4554], ["O", 0.2516, 0.0811, 0.6949], ["O", 0.0676, 0.4952, 0.4422], ["Y", 0.7062, 0.0327, 0.3593], ["Y", 0.9415, 0.1839, 0.8113], ["Y", 0.1609, 0.4435, 0.3723], ["O", 0.1623, 0.8974, 0.8949], ["Y", 0.0433, 0.4787, 0.5301], ["O", 0.3033, 0.9558, 0.4521], ["Si", 0.7047, 0.1803, 0.8603], ["H", 0.7091, 0.0784, 0.2455], ["H", 0.0381, 0.0369, 0.2229], ["H", 0.5121, 0.0638, 0.291], ["H", 0.2886, 0.8155, 0.224], ["H", 0.8609, 0.9675, 0.8876], ["H", 0.1692, 0.587, 0.8963], ["H", 0.6958, 0.4221, 0.9082], ["H", 0.0999, 0.8286, 0.919]]}, "definitions": "The barrier for holes is the channel's valence edge less the insulator's, and that for electrons is the insulator's conduction edge less the channel's. By our own rule, the glass's valence edge passes over one filled level for every 20 anions, which in oxides usually puts it 0.2 to 0.7 eV under the highest, and with nitrogen can put it further. Its conduction edge passes over up to as many empty levels that are spread over fewer than ten atoms.", "run_times": ["r²SCAN and HSE06 on the channel in our DFT code, 2 runs (3 to 12 atoms): 10 to 58 s each on 16 vCPUs (AMD EPYC).", "melt, quench and vibrations of the glass with PET-MAD, 6 runs (104 atoms): 2,905 to 3,006 s each on 4 vCPUs (AMD EPYC).", "r²SCAN relaxation of the glass in our DFT code, 6 runs (104 atoms): 149 to 583 s each on 16 vCPUs (AMD EPYC, Intel Xeon).", "levels of the glass in our DFT code, once with HSE06 and twice with dielectric-dependent PBE0, 6 runs (104 atoms): 224 to 432 s each on 16 vCPUs (AMD EPYC, Intel Xeon).", "melt and quench of the film with PET-MAD, 16 runs (129 atoms): 1,687 to 2,812 s each on 4 vCPUs (AMD EPYC).", "relaxation of the sheet on the film with PET-MAD and D3, 16 runs (165 atoms): 258 to 658 s each on 4 vCPUs (AMD EPYC, Intel Xeon).", "r²SCAN+rVV10 relaxation of the stack in our DFT code, 16 runs (165 atoms): 58 to 245 s each on 16 vCPUs (AMD EPYC, Intel Xeon)."]}